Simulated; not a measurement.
{"property": "capture of carriers at a defect's level", "host": "monoclinic ZrO₂", "formula": "ZrO2", "space_group": "P2_1/c", "defect": "N on a site of O", "symbol": "N_O", "level": "(+2/+1)", "lies_on": "site 2 of O's 2 kinds (3 Zr at a mean 2.09 Å in the crystal)", "method": "Every value is calculated by DFT, and not measured, in our plane-wave PAW DFT code. Each is under its method's name: the screened hybrid HSE06; DD-r²SCAN, which is r²SCAN with a share of 1/ε∞ = 0.206 of unscreened exact exchange; the middle-range hybrid HISS; or plain r²SCAN, whose gap is too narrow. The cell has 144 sites, on r²SCAN's lattice, with one mean-value k-point and smooth cutoffs centred on 510 eV (HSE06 and HISS) and 540 eV (DD-r²SCAN and r²SCAN). Each charge's start came from a search of many sites, shapes and spins in r²SCAN and HSE06, on an earlier build. HSE06 relaxed those starts. To find two states that a downhill path joins, one charge's structure is then given the other charge and relaxed. Each method relaxed both states at those spins, and followed each along the line through the minima, with closed shells kept unpolarised. Lower electronic states were searched for at both minima's structures, and not at the other points. The points take a looser SCF tolerance than the default, which moved a test's energy by under 0.2 meV. Where the carrier leaves its orbital on the defect, the difference of the two curves is extended as a straight line. Levels have Kumagai and Oba's correction (Phys. Rev. B 89, 195205), and count from that method's own band edges. The ions beyond the cell are added, as a second vibration that a point charge displaces, to the relaxation energies, Huang–Rhys factors, light, barriers and cross-sections. Cross-sections follow Alkauskas, Yan and Van de Walle (Phys. Rev. B 90, 075202), on each method's anharmonic curves. All take HSE06's electron–phonon coupling with the bands within 26 meV of the edge, uncorrected for the cell's charge, and a point charge's Sommerfeld factor at HSE06's harmonic mean mass. That analysis is by our own code. There is no spin–orbit coupling, dispersion term, vibrational entropy or narrowing of the gap by vibrations.", "lab_check": {"result": "This kind missed most of the marks that were set before it was compared with measurements. Only its levels passed. The figures are HSE06's, mostly for Si, Ge and GaN, and no gate oxide or silicon nitride was checked.", "levels": "Passed in HSE06 and DD-r²SCAN, and missed in the other two. 55 of 57 were found, and missed by 0.13 eV on average (10% of the gap), and by up to 0.67. DD-r²SCAN's missed by 0.13, HISS's by 0.18 and r²SCAN's by 0.28. Differences within a host missed by 0.14 eV, which is 90% of their mean size, though those over 0.2 eV had the right sign in 93% of pairs. The only three in oxides (Ga₂O₃ and ZnO) were all about 0.4 eV too shallow (34 to 71% of their depth). HSE06's gaps of GaN and AlN are 8% too narrow, and the other hybrids' 5 to 16% too wide. Oxides' gaps may be further off.", "relaxation_energies": "Missed. 20 were too large by 0.17 eV on average (53% of the measured mean), as an offset and not a factor, and the other hybrids' were larger still. In GaN about 0.07 eV of that comes from how the measured ones are defined. Changes within a host were good to 28%, and those over 0.1 eV had the right sign in 96% of pairs. Ten phonon energies were 37% too low, largely as they leave out the ions beyond the cell.", "light": "Missed. All 16 energies were too low, by 0.45 eV on average (17%; DD-r²SCAN's missed by 12% and HISS's by 11%) and by up to 1.3 in ZnO, though changes over 0.2 eV within a host all had the right sign. Ten widths in GaN were within 11% on average, but their order was unreliable.", "cross_sections": "Missed badly. 30 of 44 got a value. The 16 that release under three times their relaxation energy were off by a median factor of 10, and by up to 10⁵. The other 14 were off by a median factor of about 6,000, and by up to 10¹⁰ or more, nearly all too low, as were all 7 at attractive centres.", "barriers": "Missed. The cross-sections' own had a value for only 11, which missed by 0.02 eV on average, or as much as their size. Of the 16 classical barriers on the curves, 8 were under 0.1 eV, and the rest were 0.12 to 2.3 eV. So a high barrier or a small cross-section here doesn't show that the real capture is slow."}, "known_error": "A random sample, of 69 levels of 25 defects, was repeated in HSE06 in a cell about twice as large, at one k-point. In gaps over 2 eV the levels moved by 0.3% of the gap on average, the relaxation energies by 1.5% of their mean and the barriers by 5% of theirs. In narrower gaps those were 1.3%, 7% and 27%, the last mostly in a few cases. Cross-sections typically moved under twofold, but at worst by over 10⁵ (in Ge). By the later, fuller set of those repeats, about one in nine distances between the minima, and one in seven Huang–Rhys factors, moved by 10% or more. Searching 26 crossings in all coordinates changed their barriers by about 20% of their mean, and lowered 5 by over 0.1 eV. In a small cell, VASP's HSE06 repeated 172 sums of the two relaxation energies to 0.3% of their mean in the wider gaps, and to 0.5% in the narrower. In one more it ended in another electronic state, and was 55% higher. A barrier that rests on an extended curve is rough. Searching 61 defects again, with three times the random moves, found a lower state at 7 of their 183 stable charges (4%).", "definitions": "Q is the mass-weighted distance along the straight line from the higher charge's minimum (x = 0) to the lower's (x = 1). A charge's relaxation energy is its energy at the other's structure above its own minimum. Its phonon energy is from the cell's curvature along Q about that minimum, and its Huang–Rhys factor counts the phonons in its relaxation. A barrier on the curves is the least classical energy at which the two states meet, with the carrier at its band's edge. Tunnelling or a crossing off the line can make a real activation energy far lower, and a repulsive centre's field adds to it. Marcus's is (released − λ)²/4λ, for the mean relaxation energy λ, where the two are within twofold. A capture is inverted if it releases more than the final charge's relaxation energy. Light's energies are vertical ones, between the level and that band's edge. They're given where they lie in the gap and both charges keep the carrier on the defect, and don't show that it glows. A width is at half height, for a Gaussian. It takes one vibration along the line for all those in the cell, and so is narrower than they would give wherever soft and stiff ones both take part. A cross-section is for direct capture by many phonons alone, into one final structure, and is the coefficient over √(3kT/m), with the density-of-states mass. It leaves out capture through excited or hydrogen-like states, other vibrations, Auger capture and light, so a real one can be far larger. The carrier is taken to be in its band, though many oxides trap holes by themselves. A host's atom between the sites, with an empty site beside it, has sometimes just swung aside by about 1 Å, with its bonds whole. A small v is a vacancy.", "notes_with_values_in_HSE06_unless_they_name_another_method": ["In this host HSE06 traps a hole with no defect, about 0.18 eV from its band's edge. So a defect binds one only by as much as its level is deeper than that."], "band_gap_eV": {"HSE06": 5.29, "DD-r²SCAN": 6.01, "HISS": 6.14, "r²SCAN": 4.15}, "level_above_valence_band_eV": {"HSE06": 1.68, "DD-r²SCAN": 2.09, "HISS": 2.25, "r²SCAN": 0.97}, "distance_between_the_minima_u½Å": {"HSE06": 2.13, "DD-r²SCAN": 2.13, "HISS": 2.17, "r²SCAN": 2.03}, "longest_move_of_an_atom_Å": {"HSE06": 0.16, "DD-r²SCAN": 0.17, "HISS": 0.18, "r²SCAN": 0.17}, "part_of_each_relaxation_energy_from_ions_beyond_the_cell_eV": 0.27, "states": [{"charge": 2, "net_spin_μB": 1, "structure_in_HSE06": "One N lies 0.69 Å from a 3-fold site of O, with 1 O at 1.36 Å and 3 Zr at 2.26 to 2.42 Å. Of the host's other atoms, these have drawn apart: Zr–O from 2.16 to 3.20 Å.", "relaxation_energy_eV": {"HSE06": 1.3, "DD-r²SCAN": 1.35, "HISS": 1.45, "r²SCAN": 1.09}, "phonon_energy_meV": {"HSE06": 44, "DD-r²SCAN": 45, "HISS": 45, "r²SCAN": 43}, "Huang_Rhys_factor": {"HSE06": 26.0, "DD-r²SCAN": 27.0, "HISS": 29.0, "r²SCAN": 22.0}}, {"charge": 1, "net_spin_μB": 0, "structure_in_HSE06": "One N lies 0.57 Å from a 3-fold site of O, with 1 O at 1.48 Å and 3 Zr at 2.16 to 2.20 Å. Of the host's other atoms, these have drawn apart: Zr–O from 2.16 to 3.10 Å.", "relaxation_energy_eV": {"HSE06": 1.32, "DD-r²SCAN": 1.36, "HISS": 1.44, "r²SCAN": 1.2}, "phonon_energy_meV": {"HSE06": 45, "DD-r²SCAN": 46, "HISS": 47, "r²SCAN": 44}, "Huang_Rhys_factor": {"HSE06": 26.0, "DD-r²SCAN": 27.0, "HISS": 28.0, "r²SCAN": 24.0}}], "electron_capture": {"reaction": "N_O(+2) + e⁻ → N_O(+1)", "centre": "attractive", "energy_released_eV": {"HSE06": 3.61, "DD-r²SCAN": 3.92, "HISS": 3.89, "r²SCAN": 3.18}, "Marcus's_barrier_eV": {"HSE06": 1.01, "DD-r²SCAN": 1.22, "HISS": 1.04, "r²SCAN": 0.9}, "emitted_light_eV": {"HSE06": 2.29, "DD-r²SCAN": 2.57, "HISS": 2.45, "r²SCAN": 1.98}, "its_width_at_0_K_eV": {"HSE06": 0.61, "DD-r²SCAN": 0.62, "HISS": 0.63, "r²SCAN": 0.59}, "absorbed_light_that_frees_the_carrier_eV": {"HSE06": 4.9, "DD-r²SCAN": 5.27, "HISS": 5.34}, "doubts_on_the_cross_section": "An attractive centre often captures much faster through its hydrogen-like states.", "direct_multiphonon_cross_section_at_300_K_cm²": {"HSE06": 1.1e-23, "DD-r²SCAN": "under 1e-24", "HISS": 2.1e-24, "r²SCAN": 6e-22}, "in_HSE06": {"coupling_eV_per_u½Å": 0.012, "coupling_taken_at": "N_O(+1)", "Sommerfeld_factor_at_300_K": 19.0, "coefficient_at_300_K_cm³_per_s": 7e-17, "cross_section_cm²": {"150 K": 1.4e-24, "450 K": 1.6e-22}, "its_activation_energy_near_300_K_eV": 0.14}}, "hole_capture": {"reaction": "N_O(+1) + h⁺ → N_O(+2)", "centre": "repulsive", "energy_released_eV": {"HSE06": 1.68, "DD-r²SCAN": 2.09, "HISS": 2.25, "r²SCAN": 0.97}, "barrier_on_the_curves_eV": {"HSE06": 0.03, "r²SCAN": 0.0}, "Marcus's_barrier_eV": {"HSE06": 0.03, "DD-r²SCAN": 0.1, "HISS": 0.11, "r²SCAN": 0.01}, "emitted_light_eV": {"HSE06": 0.39, "DD-r²SCAN": 0.74, "HISS": 0.8}, "absorbed_light_that_frees_the_carrier_eV": {"HSE06": 3.0, "DD-r²SCAN": 3.44, "HISS": 3.69, "r²SCAN": 2.17}, "direct_multiphonon_cross_section_at_300_K_cm²": {"HSE06": 9.6e-18, "DD-r²SCAN": 1.4e-18, "HISS": 1.2e-18, "r²SCAN": 1.8e-17}, "its_range_among_the_hybrids_in_decades": 0.9, "in_HSE06": {"coupling_eV_per_u½Å": 0.019, "coupling_taken_at": "N_O(+2)", "Sommerfeld_factor_at_300_K": 0.0033, "coefficient_at_300_K_cm³_per_s": 6.1e-11, "cross_section_cm²": {"150 K": 1.5e-18, "450 K": 2.3e-17}, "its_activation_energy_near_300_K_eV": 0.06}}, "agreement_between_methods": {"the_level_lies": {"in the gap's lower half": "HSE06, DD-r²SCAN, HISS and r²SCAN"}, "the_lower_barrier_on_the_curves_is": {"the hole's": "HSE06, DD-r²SCAN, HISS and r²SCAN"}, "the_electron's_capture_is": {"inverted": "HSE06, DD-r²SCAN, HISS and r²SCAN"}, "the_hole's_capture_is": {"inverted": "HSE06, DD-r²SCAN and HISS", "not inverted": "r²SCAN"}, "range_of_λ_among_the_hybrids_as_percent_of_its_mean": 10}, "atoms_in_HSE06": {"orbital_that_takes_the_carrier": "By Löwdin's projections at x = 0.5 and one k-point, which can make like atoms differ, it has 53% on N1 (mostly p), 12% on O1 (mostly p) and 10% on Zr3 (mostly d), and 1% on the half of the atoms that is furthest from the defect.", "bonds_and_near_distances_that_change_most_Å_from_+2_to_+1": ["Zr3–N1 2.423 → 2.201", "Zr3–O1 2.193 → 2.075", "O1–N1 1.360 → 1.475", "Zr1–O6 2.182 → 2.284", "Zr2–N1 2.261 → 2.169", "Zr1–N1 2.256 → 2.164"], "columns": "atom | place at x = 0, in Å from the defect's middle | move to x = 1, in Å | moments at x = 0 and 1, in μB | Bader charges likewise", "nearest_atoms": ["N1 | 0.00 0.00 0.00 | 0.10 -0.13 0.02 | 0.57 0.00 | -0.55 -0.96", "O1 | -0.04 0.42 1.29 | -0.01 -0.02 0.10 | 0.17 0.00 | -0.86 -0.95", "Zr1 | 1.63 1.12 -1.09 | -0.08 -0.04 0.06 | 0.01 0.00 | 2.71 2.70", "Zr2 | -1.48 -1.59 -0.63 | 0.07 0.02 0.04 | 0.01 0.00 | 2.69 2.69", "Zr3 | 1.25 -1.33 1.59 | -0.05 0.07 -0.04 | 0.07 0.00 | 2.69 2.66", "O2 | -0.56 -2.21 1.25 | -0.03 -0.07 0.04 | 0.03 0.00 | -1.34 -1.34", "O3 | -0.13 2.21 -1.39 | 0.01 0.06 -0.04 | 0.05 0.00 | -1.32 -1.33", "O4 | -2.58 0.00 0.59 | 0.01 0.00 0.00 | 0.01 0.00 | -1.37 -1.37", "O5 | 2.62 -0.04 0.54 | 0.09 0.03 0.04 | 0.02 0.00 | -1.39 -1.39", "O6 | 2.66 2.61 -2.30 | 0.00 0.01 0.00 | 0.00 0.00 | -1.39 -1.39"]}, "curves_in_HSE06": {"columns": "x | Q in u½Å | the cell's energy in eV above its own minimum, of N_O(+2) | of N_O(+1). Brackets mark a point that the curve leaves out, as one charge's electrons are changing their state there or before it, and a dash one that wasn't obtained.", "points": ["-1.57 | -3.36 | 2.592 | 6.226", "-1.15 | -2.45 | 1.397 | 4.512", "-0.75 | -1.60 | 0.599 | 3.083", "-0.36 | -0.78 | 0.141 | 1.917", "0.00 | 0.00 | 0.000 | 1.051", "0.25 | 0.53 | 0.066 | 0.599", "0.50 | 1.07 | 0.262 | 0.270", "0.75 | 1.60 | 0.585 | 0.068", "1.00 | 2.13 | 1.027 | 0.000", "1.36 | 2.90 | 1.821 | 0.147", "1.72 | 3.67 | (2.461) | 0.610", "2.08 | 4.44 | – | 1.412", "2.45 | 5.23 | – | 2.613"]}, "host_crystal": {"primitive_cell_Å": ["5.1534 0.0000 -0.0098", "0.0000 5.2249 0.0000", "-0.8617 0.0000 5.2606"], "supercell_matrix": [[-1, -2, -1], [1, -2, 1], [-2, 1, 1]], "nearest_image_Å": 12.5, "means_over_directions_in_r²SCAN": {"optical_permittivity": 4.86, "static_permittivity": 20.1, "mean_longitudinal_optical_phonon_meV": 87}, "masses_of_one_band_and_valley_in_HSE06": {"electron": {"density_of_states": 3.1, "harmonic_mean": 1.4}, "hole": {"density_of_states": 3.3, "harmonic_mean": 2.6}}}, "notes_on_the_results": {"notes_with_values_in_HSE06_unless_they_name_another_method": ["This N_O(+2) lies 0.29 eV above the lowest that was found at that charge, and so is metastable. The level between the two charges' lowest states is at 1.97 eV from the valence band's edge.", "N_O(+1) is never the lowest charge (a negative U), by at least 0.12 eV: +2 and -1 are equal at 1.85 eV from the valence band's edge, though their lowest states and its own aren't all on one kind of site."]}, "run_times": ["HSE06 relaxation and search for lower electronic states in our DFT code, 4 runs (144 atoms): 23 to 38 s each on one H100.", "HSE06 in our DFT code: both charges' relaxations, the points of both curves, and the searches for lower electronic states (144 atoms): 189 s on one H100.", "HSE06 relaxation of the perfect supercell, and band edges in the primitive cell, in our DFT code (144 atoms): 16 s on one H200.", "HSE06 electron–phonon couplings with the band edges in our DFT code (144 atoms): 149 s on one H100.", "DD-r²SCAN in our DFT code: both charges' relaxations, the points of both curves, and the searches for lower electronic states (144 atoms): 256 s on one H100.", "DD-r²SCAN relaxation of the perfect supercell, and band edges in the primitive cell, in our DFT code (144 atoms): 24 s on one H200.", "HISS in our DFT code: both charges' relaxations, the points of both curves, and the searches for lower electronic states (144 atoms): 259 s on one H100.", "HISS relaxation of the perfect supercell, and band edges in the primitive cell, in our DFT code (144 atoms): 33 s on one H200.", "r²SCAN in our DFT code: both charges' relaxations, the points of both curves, and the searches for lower electronic states (144 atoms): 780 s on 32 vCPUs (AMD EPYC 9755).", "r²SCAN relaxation of the perfect supercell, and band edges in the primitive cell, in our DFT code (144 atoms): 12 s on 32 vCPUs (AMD EPYC)."]}